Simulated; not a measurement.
{"formula": "La3Se2S", "space_group": "P-3m1", "property": "plasma frequency and Fermi velocity", "method": {"name": "r²SCAN+rVV10", "program": "The DFT code and BoltzTraP2 26.3.1", "known_error": "In our tests on 28 metals, its plasma frequencies missed the measured ones by 13% in the median and were mostly too high, most of all in the magnets Fe and FeSn, at 1.7 and 2.6 times the measured."}, "notes": ["BoltzTraP2 interpolated the bands from 362 irreducible k-points. The sums over the Fermi surface are at 300 K, without spin–orbit coupling. The plasma frequency is Drude's, unscreened. All electrons are taken to have one mean free path λ, which isn't calculated. Correlations that make electrons heavier are left out."], "structure": {"cell": {"a": 4.251, "c": 10.393}, "sites": [["La", "1a", 0, 0, 0], ["La", "2d", "1/3", "2/3", 0.3446], ["Se", "2d", "1/3", "2/3", 0.829], ["S", "1b", 0, 0, 0.5]], "relaxed_in": "r²SCAN+rVV10", "starting_structure": "a calculated one from the Open Quantum Materials Database"}, "values": {"plasma_frequency_eV": 4.73, "rms_fermi_velocity_1e5_m_per_s": 6.27, "resistivity_times_mean_free_path_1e-16_ohm_m2": 14.8, "lowest_plasma_frequency_eV": 4.63, "highest_plasma_frequency_eV": 4.93, "resistivity_times_mean_free_path_along_best_axis_1e-16_ohm_m2": 14.1, "resistivity_times_mean_free_path_along_worst_axis_1e-16_ohm_m2": 15.3}, "ground_state": {"method": "r²SCAN+rVV10", "program": "dft", "energy_above_hull_meV_per_atom": 3, "magnetic_order": "none"}, "notes_on_the_results": {"notes": ["The plasma frequency is 4.63 eV in the ab plane and 4.93 along c, with a root mean square of 4.73. On their own k-mesh, these sums have 0.59 states per eV and atom at the Fermi level.", "The resistivity times λ is 15.3 × 10⁻¹⁶ Ω m² in the ab plane and 14.1 along c, with a harmonic mean of 14.8."]}, "run_times": {"this_property": ["r²SCAN+rVV10 single point with band energies (6 atoms, 243 k-points, bands at 68 k-points): 15 s on 4 vCPUs (AMD EPYC).", "r²SCAN+rVV10 single point with band energies, 4 runs (6 atoms, 243 k-points): from 9 s (bands at 168 k-points) to 14 s (bands at 320 k-points) on 16 vCPUs (AMD EPYC), summing to 45 s.", "BoltzTraP2, band interpolation and Boltzmann transport, 3 runs (6 atoms, 5 bands): from 7 s (362 irreducible k-points) to 9 s (68 irreducible k-points) on 4 vCPUs, summing to 24 s.", "Together these used 15 vCPU-minutes."]}}